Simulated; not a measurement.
{"fragment": "CNH2", "formula": "CH2N", "face": "Co(0001)", "about": "Part of a network of reactions for the thermal atomic layer deposition of Co on itself. The slab was cut from the crystal at rev-vdW-DF2's lattice (a = 2.478, c = 4.003 Å), and is 6.0 Å thick, with its lowest 50% of atoms held. It's a magnet in rev-vdW-DF2, with up to 1.7 μB on an atom, and the learned potentials that proposed its structures take no spin. In rev-vdW-DF2's tests of this slab with Cl, CO and an adatom, a finer k-mesh than the energies' moved an energy of adsorption by up to 0.02 eV (1.2%), a wider cell (where the site was the same) by 0.01 eV (0.7%), and more held layers by 0.02 eV (0.9%), where the percentages are of those energies' mean size. r²SCAN+rVV10 makes the clean slab a stronger magnet than rev-vdW-DF2 does (1.80 μB an atom against 1.67), and can stand apart on it: counted from CH₄ and H₂, it puts a C atom 0.67 eV higher, against at most 0.13 on the pure metals without spin.", "method": "Plane-wave PAW DFT. rev-vdW-DF2 made the structures and vibrations, from starts that learned potentials proposed, and r²SCAN+rVV10, optB88-vdW and RPBE are single points on those structures. optB88-vdW is close kin to rev-vdW-DF2, so their agreement shows little, and RPBE has no dispersion, so it binds large fragments too weakly. A star marks what is adsorbed. Each fragment is alone in its cell on a clean face, where a film that grows is crowded and rough. Energies are electronic, with no zero-point energy unless they say so. The slab is Co64, with its lowest 32 atoms held, in a cell of 0.85 nm² by 22.5 Å, with a dipole correction. Its k-mesh is 2×2 shifted for structures and 3×3 shifted for energies, which are extrapolated from a Gaussian smearing of 0.2 eV. Each energy had a search for lower electronic states. rev-vdW-DF2's also tested for a magnet, and the other methods have spin only where it found one. Free molecules and solids were relaxed in rev-vdW-DF2 too, in cells and meshes of their own, and each method has one cutoff for them and the slab. Atoms count as bonded within 1.22 times the sum of their covalent radii plus 0.1 Å, and hollows of different stacking aren't told apart. Wavenumbers are with the slab held still, so by the reduced mass the stretch of a bond to one of its atoms is too low, by up to about half where that atom is much the lighter.", "search": "The learned potential PET-MAD relaxed 40 starts, which were made by docking it at random sites. It then tried 16 changes to the lowest. Another learned potential relaxed 96 more starts. DFT relaxed 5 of the proposed structures.", "known_errors": ["Against 9 binding energies of H, O and small molecules on Ru, Rh and Ir, derived from measurements, the mean absolute error was 0.33 eV (29% of the mean size) in rev-vdW-DF2, 0.49 (43%) in r²SCAN+rVV10, 0.33 (29%) in optB88-vdW and 0.29 (25%) in RPBE. In rev-vdW-DF2, all of them were too strong. RPBE's error is mostly that of NH₃ and two alkanes, which it binds too weakly or not at all. In rev-vdW-DF2, 7 differences between them of over 0.2 eV (0.61 on average) were 25% off, and 100% had the right sign. So rev-vdW-DF2 missed our pass mark (0.2 eV and 25%, with differences under 50% off and 85% right in sign). Trends between faces are barely tested. No measured case had a halogen, a precursor or a large ligand, or was on Mo or a compound.", "A random 75 early fragments were searched again, about three times as hard and from another seed. In rev-vdW-DF2 that found a state over 0.1 eV lower (3% of a mean formation energy) in 6 of them, by at most 0.8 eV. The larger ones among them had had about 50 to 65 starts on PET-MAD, where later ones have 112."], "formation_energy_eV": {"reaction": "CH4(g) + NH3(g) → CNH2* + 2.5 H2(g)", "rev-vdW-DF2": 1.02, "r²SCAN+rVV10": 1.48, "optB88-vdW": 1.06, "RPBE": 1.81, "range": "0.79 eV, 59% of their mean size (0.46 eV without RPBE)", "signs": "agree"}, "in_rev-vdW-DF2": {"bonded": "C to 3 Co", "bonds_to_the_slab_Å": {"C1–Co(s)": [1.86, 1.86, 1.98]}, "own_bonds_Å": {"C1–N2": 1.35, "N2–H3": 1.02, "N2–H4": 1.02}, "bader_charge_e": -0.29, "bader_charges_e": {"C1": 0.03, "N2": -1.14, "H3": 0.41, "H4": 0.41}, "work_function_eV": {"clean": 5.21, "with_it": 4.25}, "d_band_centre_of_the_bonded_atoms_when_clean_eV": -1.39, "moment_of_the_cell_μB": {"clean": 106.89, "with_it": 105.07}, "largest_move_of_a_slab_atom_Å": 0.07, "wavenumbers_cm-1": "115 158 186 247 295 395 438 1049 1311 1550 3402 3520", "poses_and_their_eV_above_it_on_the_structures_mesh": [["C to 3 Co", 0.0], ["C to 3 Co", 0.06]], "structure_Å": "C1 0.00 0.00 1.26; N2 0.14 -0.08 2.59; H3 0.61 0.65 3.12; H4 -0.26 -0.86 3.12; Co(s) -1.16 -0.80 0.05; Co(s) 1.35 -0.78 0.05; Co(s) 0.11 1.41 0.05"}, "run_times": ["a search for a fragment's poses with the learned potential PET-MAD (68 atoms): 118 s on 16 vCPUs (Intel Xeon).", "relaxations with a learned potential, and not DFT (68 atoms): 13 s on one shared H100.", "rev-vdW-DF2 relaxation of a slab, 6 runs (64 to 68 atoms): 82 to 239 s each on 16 vCPUs (AMD EPYC, Intel Xeon).", "rev-vdW-DF2 single point on a slab, with a search for lower electronic states, 3 runs (64 to 68 atoms): 138 to 459 s each on 16 vCPUs (Intel Xeon).", "r²SCAN+rVV10 single point on a slab, with a search for lower electronic states, 2 runs (64 to 68 atoms): 241 to 546 s each on 16 vCPUs (AMD EPYC, Intel Xeon).", "optB88-vdW single point on a slab, with a search for lower electronic states, 2 runs (64 to 68 atoms): 143 to 277 s each on 16 vCPUs (AMD EPYC, Intel Xeon).", "RPBE single point on a slab, with a search for lower electronic states, 2 runs (64 to 68 atoms): 124 to 220 s each on 16 vCPUs (AMD EPYC, Intel Xeon).", "rev-vdW-DF2 force constants of an adsorbate by finite differences in the DFT code (68 atoms): 385 s on 16 vCPUs (AMD EPYC)."]}